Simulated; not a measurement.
{"formula": "Ag5Cu3HP4O16", "space_group": "C2/c", "property": "electric field gradients and quadrupole couplings", "method": {"name": "r²SCAN+U (U = 3 eV on Cu)", "program": "dft", "known_error": "In our tests on 74 crystals, none a known magnet or with a U, 83 quadrupole couplings lay typically 10% from the measured ones, but small ones can be far off, and in four salts with nearly degenerate d orbitals Fe's Mössbauer splittings were mostly 1.6 to 3 times too large."}, "notes": ["The gradients are for atoms at rest. Vzz is the tensor's principal value of largest size. A coupling is the size of eQVzz/h, for the isotope's tabulated quadrupole moment Q (Stone, IAEA, INDC(NDS)-0833, 2021). A site's number counts its element's sites in the structure's order.", "The gradients are those of the magnetic state, whose order, uneven filling of the orbitals or slight distortion can give a site a gradient or an asymmetry that the structure's symmetry forbids. Where it makes a site's atoms differ, the largest is given. An NQR line leaves out the hyperfine field of that order, which would split it.", "Our tests had no ²H. Where water or a CH₃, NH₃ or NH₄ group turns, a measured coupling is an average, and can be far smaller.", "The remaining notes are on the crystal's structure and ground state.", "In our tests on ten oxides and oxychlorides of divalent Cu, the gap in r²SCAN with a U missed measured ones by 0.4 eV on average, and was from 1.0 too narrow to 0.4 too wide.", "r²SCAN+U can choose the wrong magnetic order, or give one to a crystal that really has none.", "Where Cu is beyond divalent, the gap and the moments can be false: r²SCAN with a U gave both to LaCuO₃, whose films are paramagnetic metals (Wang et al., arXiv:2504.07369, 2025)."], "caution": "Some of these results are doubtful; see the notes after them.", "structure": {"cell": {"a": 17.718, "b": 5.165, "c": 16.54, "beta": 114.41}, "sites": [["Ag", "4e", 0, 0.2462, 0.25], ["Ag", "8f", 0.1377, 0.2191, 0.1276], ["Ag", "8f", 0.177, 0.2473, 0.755], ["Cu", "4c", 0.25, 0.25, 0], ["Cu", "8f", 0.0998, 0.2114, 0.4746], ["H", "4e", 0, 0.7582, 0.25], ["P", "8f", 0.0048, 0.3101, 0.602], ["P", "8f", 0.2175, 0.2381, 0.3787], ["O", "8f", 0.0046, 0.3893, 0.1], ["O", "8f", 0.0347, 0.2223, 0.7018], ["O", "8f", 0.0754, 0.2094, 0.5783], ["O", "8f", 0.0804, 0.2048, 0.9549], ["O", "8f", 0.1305, 0.2686, 0.3765], ["O", "8f", 0.2131, 0.3014, 0.2865], ["O", "8f", 0.2206, 0.0735, 0.5513], ["O", "8f", 0.2493, 0.4564, 0.0969]], "relaxed_in": "r²SCAN+U (U = 3 eV on Cu)", "starting_structure": "a measured one from the Crystallography Open Database"}, "values": {"sites": {"Ag1": {"Vzz_1e21_V_per_m2": -7.87, "asymmetry": 0.33}, "Ag2": {"Vzz_1e21_V_per_m2": 3.74, "asymmetry": 0.54}, "Ag3": {"Vzz_1e21_V_per_m2": -6.83, "asymmetry": 0.12}, "Cu1": {"Vzz_1e21_V_per_m2": -14.1, "asymmetry": 0.08, "Vzz_axis": "at 89° to its shortest bond (to O)", "isotope": "63Cu", "quadrupole_coupling_size_MHz": 75.2, "highest_NQR_line_MHz": 37.6}, "Cu2": {"Vzz_1e21_V_per_m2": -19.6, "asymmetry": 0.3, "Vzz_axis": "at 85° to its shortest bond (to O)", "isotope": "63Cu", "quadrupole_coupling_size_MHz": 104, "highest_NQR_line_MHz": 53.0}, "H": {"Vzz_1e21_V_per_m2": 0.51, "asymmetry": 0.03, "isotope": "2H", "quadrupole_coupling_size_MHz": 0.035, "highest_NQR_line_MHz": 0.027}, "P1": {"Vzz_1e21_V_per_m2": -2.48, "asymmetry": 0.8}, "P2": {"Vzz_1e21_V_per_m2": -1.23, "asymmetry": 0.72}, "O1": {"Vzz_1e21_V_per_m2": 8.1, "asymmetry": 0.75, "isotope": "17O", "quadrupole_coupling_size_MHz": 5.01, "highest_NQR_line_MHz": 1.38}, "O2": {"Vzz_1e21_V_per_m2": 9.19, "asymmetry": 0.61, "isotope": "17O", "quadrupole_coupling_size_MHz": 5.69, "highest_NQR_line_MHz": 1.61}, "O3": {"Vzz_1e21_V_per_m2": 9.57, "asymmetry": 0.4, "isotope": "17O", "quadrupole_coupling_size_MHz": 5.92, "highest_NQR_line_MHz": 1.73}, "O4": {"Vzz_1e21_V_per_m2": 8.08, "asymmetry": 0.18, "isotope": "17O", "quadrupole_coupling_size_MHz": 5.0, "highest_NQR_line_MHz": 1.49}, "O5": {"Vzz_1e21_V_per_m2": 8.69, "asymmetry": 0.71, "isotope": "17O", "quadrupole_coupling_size_MHz": 5.38, "highest_NQR_line_MHz": 1.49}, "O6": {"Vzz_1e21_V_per_m2": 8.51, "asymmetry": 0.23, "isotope": "17O", "quadrupole_coupling_size_MHz": 5.27, "highest_NQR_line_MHz": 1.56}, "O7": {"Vzz_1e21_V_per_m2": -8.6, "asymmetry": 0.98, "isotope": "17O", "quadrupole_coupling_size_MHz": 5.32, "highest_NQR_line_MHz": 1.41}, "O8": {"Vzz_1e21_V_per_m2": 8.77, "asymmetry": 0.52, "isotope": "17O", "quadrupole_coupling_size_MHz": 5.43, "highest_NQR_line_MHz": 1.55}}}, "ground_state": {"method": "r²SCAN+U", "program": "dft", "energy_above_hull_meV_per_atom": 7, "magnetic_order": "ferrimagnetic", "kind_of_order_is_decided_in_this_method": false}, "notes_on_the_results": {"notes": ["By Löwdin's projections, Cu1's d orbitals hold 9.25 electrons, and dxy + dx²−y² − (dxz + dyz)/2 − dz² is −0.67, with z along the axis of Vzz; Cu2's d orbitals hold 9.23 electrons, and dxy + dx²−y² − (dxz + dyz)/2 − dz² is −0.68, with z along the axis of Vzz. These counts move charge from anions to cations, so they compare only between sites with like neighbours, and to about 0.03 electron. A positive imbalance makes Vzz more positive, but uneven p orbitals, which aren't counted, often outweigh it.", "Where the asymmetry is near 1, Vzz's sign and axis say little.", "The remaining notes are on the crystal's structure and ground state.", "The magnetic order is undecided, since the lowest states are too close to rank with confidence.", "The gap depends on the order: in r²SCAN+U and on the same k-points, another state, with opposed spins and no net moment, has a gap that is 0.05 eV wider.", "The electrons with a U may settle in several states, and this is the lowest that a search found in this cell."]}, "run_times": {"this_property": ["r²SCAN+U single point with electric field gradients (58 atoms, 80 k-points, spin-polarised): 4.8 min on 16 vCPUs (Intel Xeon).", "r²SCAN+U single point (58 atoms, 80 k-points, spin-polarised): 8.0 min on 16 vCPUs (Intel Xeon).", "Together these used 3.4 vCPU-hours."]}}